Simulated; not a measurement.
{"formula": "Ti2RuPdSb2", "space_group": "I-42d", "property": "effective masses", "method": {"name": "r²SCAN without spin–orbit coupling or phonons, as the bare bands' conductivity masses, averaged over each edge's carriers at 300 K", "program": "The DFT code and BoltzTraP2 26.3.1", "known_error": "We have no test on the edges of a gap that may lie between d levels, whose masses depend strongly on the functional."}, "notes": ["A carrier's mass is the harmonic mean over directions.", "The distance to the next band is the least at one k-point, among the states within 0.1 eV of the edge.", "Spin–orbit coupling on its heavy atoms can change the masses markedly.", "Coordinates of k are in the reciprocal axes of the conventional cell."], "caution": "The crystal's structure or ground state is in some doubt; see the notes after the results.", "values": {"electron_mass_mₑ": 1.5, "electron_masses_by_direction_mₑ": {"in the ab plane": 1.3, "along c": 2.2}, "electron_density_of_states_mass_mₑ": 2.3, "effective_density_of_conduction_states_at_300_K_per_cm3": 8.8e+19, "conduction_bottom_at": "near k = (0, 0, 0.73)", "distance_to_the_next_conduction_band_eV": 0.0, "hole_mass_mₑ": 0.96, "hole_masses_by_direction_mₑ": {"in the ab plane": 0.97, "along c": 0.94}, "hole_density_of_states_mass_mₑ": 2.9, "effective_density_of_valence_states_at_300_K_per_cm3": 1.2e+20, "valence_top_at": "Γ", "distance_to_the_next_valence_band_eV": 0.0}, "structure": {"cell": {"a": 6.149, "c": 12.252}, "sites": [["Ti", "8d", 0.239, 0.25, 0.125], ["Ru", "4a", 0, 0, 0], ["Pd", "4b", 0, 0, 0.5], ["Sb", "8d", 0.7522, 0.25, 0.125]], "relaxed_in": "r²SCAN", "starting_structure": "a calculated one from the Open Quantum Materials Database"}, "ground_state": {"method": "r²SCAN", "program": "dft", "energy_above_hull_meV_per_atom": 0, "magnetic_order": "none"}, "notes_on_the_results": {"notes": ["The remaining notes are on the crystal's structure and ground state.", "Without spin–orbit coupling, a narrow gap in r²SCAN of a compound of Sb, Te, Hg or Tl can be too wide as well as too narrow."]}, "run_times": {"this_property": ["r²SCAN single point with band energies, 2 runs (12 atoms, 5×5×5 k-mesh): 19 s (bands at 1 k-point) and 26 s (bands at 30 k-points) on 4 vCPUs (AMD EPYC).", "r²SCAN single point with band energies, 5 runs (12 atoms, 5×5×5 k-mesh): from 21 s (bands at 190 k-points) to 46 s (bands at 251 k-points) on 16 vCPUs (AMD EPYC), summing to 2.5 min.", "BoltzTraP2, band interpolation and Boltzmann transport (12 atoms, 8 bands, 684 irreducible k-points): 23 s on 4 vCPUs (AMD EPYC).", "Together these used 44 vCPU-minutes."]}}